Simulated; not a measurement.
{"formula": "NiRu2PtAl4", "space_group": "R-3m", "property": "orbital make-up of the electronic states", "method": {"name": "r²SCAN, with Löwdin's projections of the states", "program": "our DFT code", "known_error": "In our tests on 61 crystals, our DFT code and VASP agreed within 0.05 eV on a centre and 1 point on a share nine times in ten, but another choice of orbitals often changes a share by 10 to 60% of itself, and typically moves a centre by 0.1 eV, or by 0.3 for an early metal's d and 0.7 for a metal's p."}, "notes": ["Our DFT code projects the states on free atoms' orbitals, made orthogonal by Löwdin's method, and our own script averages over energy, so counts and shares are approximate.", "A shell's centre is the mean energy of the middle 80% of its filled states, over all its element's atoms, and its marks are the means around their 10% and 90% points. Its count includes its share of the bonds, so a formally empty shell has one too.", "Energies are from the Fermi level, and states are counted down to −12 eV, or −17 for Al 3p. A shell may have gaps between its marks, so its centre is a mean and needn't be a level. Weight in a distant band can pull a mark far out, and the centre too.", "Densities of states are of both spins, and are converged to about 5%, except beside narrow peaks and in dips. Those at the Fermi level are averaged over about 0.1 eV, so beside a steep edge they take in its tail.", "The rest of the states lies in shells that aren't named, such as most elements' outer s, or in no orbital, as between the atoms. Most metals' empty p shells aren't projected on, so their neighbours' counts and shares take in part of that weight.", "These states are calculated without spin–orbit coupling, which would split Pt 5d."], "structure": {"cell": {"a": 4.192, "c": 20.569}, "sites": [["Ni", "3a", 0, 0, 0], ["Ru", "6c", 0, 0, 0.2506], ["Pt", "3b", 0, 0, 0.5], ["Al", "6c", 0, 0, 0.1218], ["Al", "6c", 0, 0, 0.3725]], "relaxed_in": "r²SCAN", "starting_structure": "a calculated one from the Alexandria database"}, "values": {"filled_shells": {"Ni 3d": {"electrons_per_atom": 8.9, "centre_eV": -2.77, "lower_mark_eV": -4.3, "upper_mark_eV": -1.7}, "Ru 4d": {"electrons_per_atom": 7.8, "centre_eV": -2.96, "lower_mark_eV": -6.0, "upper_mark_eV": -1.4}, "Pt 5d": {"electrons_per_atom": 9.0, "centre_eV": -5.11, "lower_mark_eV": -7.2, "upper_mark_eV": -2.6}, "Al 3p": {"electrons_per_atom": 2.1, "centre_eV": -4.94, "lower_mark_eV": -8.7, "upper_mark_eV": -1.8}}, "states_at_the_fermi_level_per_eV_per_atom": 0.37, "mean_states_per_eV_per_atom_in_ranges_from_the_fermi_level": {"−1.5 to 0 eV": 0.24, "−0.3 to 0 eV": 0.23, "0 to 0.3 eV": 0.51, "0 to 1.5 eV": 0.42}, "shares_at_the_fermi_level_percent": {"Ru 4d": 45, "Al 3p": 20, "Ni 3d": 19, "Pt 5d": 8, "the rest": 8}, "states_at_the_fermi_level_per_eV_per_atom_of_its_element": {"Ni 3d": 0.58, "Ru 4d": 0.67, "Pt 5d": 0.25, "Al 3p": 0.15}}, "ground_state": {"method": "r²SCAN", "program": "our DFT code", "energy_above_hull_meV_per_atom": 46, "magnetic_order": "none"}, "notes_on_the_results": {"notes": ["Within 1.5 eV of the Fermi level the density of states, per eV and atom and averaged over about 0.1 eV, is highest (0.68) at +0.35 eV. It stays above half of that from −0.03 to +0.62 eV. Within 1.5 eV of the Fermi level it is lowest (0.12) at −0.35 eV."]}, "run_times": {"this_property": ["Our DFT code, r²SCAN single point with density of states (8 atoms, 10×10×10 k-mesh, 18×18×18 k-mesh for the density of states): 20 s on 16 vCPUs (AMD EPYC)."]}}